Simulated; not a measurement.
{"formula": "La2Pd3Ga", "space_group": "Fmmm", "property": "optical response and colour of a metal", "method": {"name": "r²SCAN", "program": "dft", "known_error": "In our tests on 21 metals, its reflectance near 633 nm missed the measured one by 4 percentage points in the median, but by 19 to 28 in copper, TiN and AuAl₂, and in an earlier test by 38 in VN."}, "notes": ["The spectrum is that of independent particles, without local fields or spin–orbit coupling. The free electrons' damping isn't calculated, but taken as 0.1 eV. The transitions between bands are smeared by 0.1 eV, and their lifetimes, which would smooth peaks and dips, are left out.", "A reflectance is a flat surface's at normal incidence, and the colour is that of its mirror reflection in daylight. They and ε are means over polarisations. The film is free-standing and has that mean ε, and the sunlight is AM1.5G. The sphere is far smaller than the wavelength, and a value for a range is a mean over photon energy. The dip is the lowest clear local minimum from 390 to 750 nm, and its place is only rough.", "r²SCAN misplaces the f levels of La, so the transitions from or to them are unreliable.", "The lowest plasmon is taken as the first energy at which ε₁ rises through zero with an ε₂ under 2, or under 5 if that zero is sharp. The strongest peak of energy loss can lie far higher. Over 8 eV ε₁ often grazes zero, so the plasmon can be many eV wide, and another zero could have counted. Its energy hasn't been tested against measurement."], "structure": {"cell": {"a": 7.775, "b": 9.143, "c": 15.324}, "sites": [["La", "8f", 0.25, 0.25, 0.25], ["La", "8g", 0.2477, 0, 0], ["Pd", "8i", 0, 0, 0.1689], ["Pd", "16m", 0, 0.2351, 0.4123], ["Ga", "8i", 0, 0, 0.3312]], "relaxed_in": "r²SCAN", "starting_structure": "a calculated one from the Alexandria database"}, "values": {"unscreened_plasma_energy_of_free_electrons_eV": 3.34, "least_unscreened_plasma_energy_over_polarisations_eV": 3.04, "polarisation_of_plasmon_and_onset": "along c", "lowest_plasmon_eV": 10.97, "interband_onset_eV": null, "reflectance_percent": {"450 nm": 47, "550 nm": 44, "633 nm": 49, "650 nm": 51}, "permittivity_at_633_nm": {"ε1": -2.2, "ε2": 11}, "dip_in_reflectance": {"wavelength_nm": 510, "reflectance_percent": 42}, "interband_ε2": {"0.5 eV": 73, "0.75 eV": 54, "1 eV": 35, "1.25 eV": 21, "1.5 eV": 17, "2 eV": 11, "3 eV": 12, "5 eV": 5.5}, "plasmonic_quality_−ε1/ε2_at_633_nm": 0.19, "colour_CIELAB": {"L*": 73, "a*": 5, "b*": -1, "C*": 5}, "sunlight_absorbed_by_an_opaque_piece_percent": 42, "daylight_through_a_10_nm_film_percent": 36, "width_of_hyperbolic_range_eV": 0.0, "absorption_of_a_small_sphere_in_water_um2_per_um3": {"400 to 700 nm": 19, "700 to 1350 nm": 6.6}, "mean_interband_ε2_from_800_to_2500_nm": 37}, "ground_state": {"method": "r²SCAN", "program": "dft", "energy_above_hull_meV_per_atom": 49, "magnetic_order": "none"}, "notes_on_the_results": {"notes": ["The free electrons' plasma energy is 3.34 eV (3.0 along a, 3.3 along b and 3.6 along c). The plasmon is given for light polarised along c, where the crystal conducts best. That polarisation's ε₁ first rises through zero at 2.38 eV, but with an ε₂ of 12 that is too damped to count as a plasmon. The lowest zero that is sharp, or has little loss, is the plasmon at 10.97 eV.", "For light polarised along c, the ε₂ of the transitions between bands is already over 1 at 0.3 eV, the lowest energy that is looked at, so no onset is given. A clear window, in which it stays under 1 just above the plasmon, is looked for only where the plasmon lies under 5 eV.", "At 633 nm, by axis, ε is 0.56 + 11i along a, −3.1 + 11i along b and −4.0 + 12i along c. Depending on the polarisation, it reflects 43% along a, 51% along b and 53% along c, a contrast of 10 points.", "The absorption of a small sphere of it in water has no strong, clear peak between 0.5 and 5 eV, but rises to 94 μm² per μm³ by 5 eV. The sphere's plasmon needs ε₁ near −3.5 and a small ε₂.", "From 2.54 eV to 3.16 eV, ε₁ is negative for one polarisation and positive for another, and that is the widest of several such stretches. But to count as hyperbolic it has to be larger in size than ε₂ in both, and no such range is 0.05 eV wide. Within that stretch it comes nearest at 2.86 eV, where ε is 2.4 + 16i along a, −2.0 + 13i along b and −0.83 + 12i along c."]}, "run_times": {"this_property": ["r²SCAN single point with independent-particle optics (12 atoms, 245 k-points, 246 bands, k·p interpolation between the k-points): 9.4 min on 4 vCPUs (Intel Xeon)."]}}